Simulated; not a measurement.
{"formula": "KBeScF6", "space_group": "P2_1/m", "property": "spin–orbit splittings at the band edges", "method": {"name": "r²SCAN with spin–orbit coupling", "program": "dft", "known_error": "In our tests on 11 semiconductors with no atom heavier than tellurium, r²SCAN's split-off energies were typically 5% under the measured ones (in Carrier and Wei, arXiv:cond-mat/0403409), while its gaps are usually too narrow, and its spin splittings have had only one test against measurement (Sakano et al., arXiv:1205.3005)."}, "notes": ["The bands, and so the gap, were made self-consistent with spin–orbit coupling, with no atom moved.", "The crystal has an inversion, which with time reversal keeps every level twofold, so no band's spins are split.", "Coordinates of k are in the reciprocal axes of the conventional cell.", "The remaining notes are on the crystal's structure and ground state.", "The gap of a halide in r²SCAN is typically 25 to 35% too narrow, by our tests."], "structure": {"cell": {"a": 6.322, "b": 5.476, "c": 6.654, "beta": 113.23}, "sites": [["K", "2e", 0.0648, 0.25, 0.2033], ["Be", "2e", 0.7666, 0.25, 0.54], ["Sc", "2e", 0.3954, 0.25, 0.8256], ["F", "2e", 0.5536, 0.25, 0.5942], ["F", "2e", 0.988, 0.25, 0.752], ["F", "4f", 0.2315, 0.5226, 0.6002], ["F", "4f", 0.3321, 0.4992, 0.0387]], "relaxed_in": "r²SCAN", "starting_structure": "a guess, made by putting other elements into another crystal's structure, and relaxing or resizing it with learned potentials"}, "values": {"r²SCAN_gap_without_the_coupling_eV": 6.81, "r²SCAN_gap_with_the_coupling_eV": 6.81, "valence_top_at": "zone-boundary point k = (0.5, 0, −0.5)", "conduction_bottom_at": "zone-boundary point k = (0.5, 0, −0.5)", "valence_spin_splitting_meV": 0, "valence_spin_splitting_coefficient_α_eV_Å": 0, "conduction_spin_splitting_meV": 0, "conduction_spin_splitting_coefficient_α_eV_Å": 0}, "ground_state": {"method": "r²SCAN", "program": "dft", "energy_above_hull_meV_per_atom": 0, "magnetic_order": "none"}, "notes_on_the_results": {"notes": ["Without the coupling, neither edge is a threefold level that lies clear of the other bands, so no split-off energy is given."]}, "run_times": {"this_property": ["r²SCAN+SOC single point with band energies (18 atoms, 60 k-points, with a search for the band edges over many further k-points): 17 s on 16 vCPUs (Intel Xeon)."]}}